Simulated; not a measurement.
{"formula": "BaMg2Pt2", "space_group": "I4/mmm", "property": "Bader charges", "method": {"name": "r²SCAN, with Bader's analysis of the density", "program": "our DFT code", "known_error": "In our tests on over 100 crystals, our DFT code's and VASP's mean charges of an element differed by 0.01 e in the median, and by about 0.3 e at most, in perchlorates, where our DFT code's match a calculation with all the electrons."}, "notes": ["A Bader charge is not an oxidation state: in a salt it's usually smaller, and in an alloy it also counts how the atoms share the space.", "Our own script averages the atoms' charges, and gives any maximum of the density on a bond between two like atoms of a non-metal or metalloid to those atoms.", "Electrons between the atoms, as in an electride, count as an atom's unless the density has a maximum there.", "The values leave out spin–orbit coupling."], "values": {"mean_charges_e": {"Ba": 1.26, "Mg": 1.51, "Pt": -2.14}, "mean_basin_volumes_Å3": {"Ba": 25.4, "Mg": 6.9, "Pt": 37.3}}, "structure": {"cell": {"a": 4.367, "c": 11.923}, "sites": [["Ba", "2a", 0, 0, 0], ["Mg", "4d", 0, 0.5, 0.25], ["Pt", "4e", 0, 0, 0.385]], "relaxed_in": "r²SCAN", "starting_structure": "a calculated one from the Open Quantum Materials Database"}, "ground_state": {"method": "r²SCAN", "program": "our DFT code", "energy_above_hull_meV_per_atom": 0, "magnetic_order": "none"}, "run_times": {"this_property": ["Our DFT code, r²SCAN single point with Bader charges (5 atoms, 864 k-points): 15 s on 4 vCPUs (AMD EPYC)."]}}